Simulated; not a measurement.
{"formula": "Ba2ZnAl5", "space_group": "Cmcm", "property": "electric field gradients and quadrupole couplings", "method": {"name": "r²SCAN", "program": "dft", "known_error": "In our tests on 74 crystals, none a known magnet or with a U, 83 quadrupole couplings lay typically 10% from the measured ones, but small ones can be far off, and in four salts with nearly degenerate d orbitals Fe's Mössbauer splittings were mostly 1.6 to 3 times too large."}, "notes": ["The gradients are for atoms at rest. Vzz is the tensor's principal value of largest size. A coupling is the size of eQVzz/h, for the isotope's tabulated quadrupole moment Q (Stone, IAEA, INDC(NDS)-0833, 2021). A site's number counts its element's sites in the structure's order.", "The gradients are those of the magnetic state, whose order, uneven filling of the orbitals or slight distortion can give a site a gradient or an asymmetry that the structure's symmetry forbids. Where it makes a site's atoms differ, the largest is given. An NQR line leaves out the hyperfine field of that order, which would split it."], "caution": "Some of these results are doubtful; see the notes after them.", "values": {"sites": {"Ba1": {"Vzz_1e21_V_per_m2": 4.21, "asymmetry": 0.16, "isotope": "137Ba", "quadrupole_coupling_size_MHz": 24.0, "highest_NQR_line_MHz": 12.1}, "Ba2": {"Vzz_1e21_V_per_m2": 4.96, "asymmetry": 0.79, "isotope": "137Ba", "quadrupole_coupling_size_MHz": 28.3, "highest_NQR_line_MHz": 15.6}, "Zn": {"Vzz_1e21_V_per_m2": 5.78, "asymmetry": 0.06, "isotope": "67Zn", "quadrupole_coupling_size_MHz": 17.1, "highest_NQR_line_MHz": 5.11}, "Al1": {"Vzz_1e21_V_per_m2": 2.47, "asymmetry": 0.27, "Vzz_axis": "along a", "isotope": "27Al", "quadrupole_coupling_size_MHz": 8.75, "highest_NQR_line_MHz": 2.59}, "Al2": {"Vzz_1e21_V_per_m2": -2.14, "asymmetry": 0.56, "Vzz_axis": "at 29° to its shortest bond (to Al)", "isotope": "27Al", "quadrupole_coupling_size_MHz": 7.6, "highest_NQR_line_MHz": 2.16}, "Al3": {"Vzz_1e21_V_per_m2": 0.78, "asymmetry": 0.49, "Vzz_axis": "towards a neighbouring Al", "isotope": "27Al", "quadrupole_coupling_size_MHz": 2.78, "highest_NQR_line_MHz": 0.8}}}, "structure": {"cell": {"a": 4.74, "b": 17.611, "c": 9.608}, "sites": [["Ba", "4a", 0, 0, 0], ["Ba", "4c", 0, 0.1984, 0.25], ["Zn", "4c", 0, 0.5564, 0.25], ["Al", "4c", 0, 0.4035, 0.25], ["Al", "8f", 0, 0.1891, 0.6086], ["Al", "8f", 0, 0.3501, 0.5164]], "relaxed_in": "r²SCAN", "starting_structure": "a calculated one from the Alexandria database"}, "ground_state": {"method": "r²SCAN", "program": "dft", "energy_above_hull_meV_per_atom": 88, "magnetic_order": "ferromagnetic", "kind_of_order_is_decided_in_this_method": false}, "notes_on_the_results": {"notes": ["At Al3, a coarser mesh of k-points changes the gradient by 5%.", "By Löwdin's projections, Al1's p orbital along the axis of Vzz holds 0.61 electrons, and the two across it 0.78 each on average; Al2's p orbital along the axis of Vzz holds 0.76 electrons, and the two across it 0.64 each on average; Al3's p orbital along the axis of Vzz holds 0.73 electrons, and the two across it 0.79 each on average. These counts move charge from anions to cations, so they compare only between sites with like neighbours, and to about 0.03 electron. In our tests an imbalance of under 0.2 electron followed the gradient poorly.", "At Ba1, Ba2 and Zn, a coarser mesh of k-points may change the gradient by up to a quarter, or by 0.04 × 10²¹ V/m² where it is small.", "The remaining notes are on the crystal's structure and ground state.", "The magnetic order is undecided, since no order with opposed spins was tried. DFT often gives a metal weak moments that the real one lacks, so this one's may not be real."]}, "run_times": {"this_property": ["r²SCAN single point with electric field gradients, 2 runs (16 atoms, spin-polarised): 71 s (540 k-points) and 76 s (270 k-points) on 16 vCPUs (AMD EPYC).", "r²SCAN single point, 2 runs (16 atoms, 270 k-points, spin-polarised): 54 to 83 s each on 16 vCPUs (AMD EPYC).", "Together these used 76 vCPU-minutes."]}}